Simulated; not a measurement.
{"formula": "LaPd2Ge2", "space_group": "I4/mmm", "property": "electron–phonon coupling and superconductivity", "method": {"name": "Harmonic phonons and their coupling to the electrons by linear response in r²SCAN, without spin–orbit coupling, and then the isotropic Eliashberg equations, with an assumed μ* of 0.13, the conventional value (arXiv:cond-mat/9604124), which we take at the phonons' root mean square energy", "program": "dft", "known_error": "In our tests on 39 superconductors it gave 0.3 to 5.5 times the measured transition temperature, and typically 1.3 times, on 20 its λ was typically 1.5 times the value inferred from experiment, and a few metals that hardly superconduct, or don't, got transitions of up to 12 K."}, "notes": ["The mesh of phonons stands for a supercell 12 Å wide. The electrons' smearing of 0.4 eV, with which the phonons were calculated, can hide a weak charge-density wave. For the sums over the Fermi surface, the phonons and their coupling were interpolated onto a much denser mesh.", "Our own script gets the gap at 0 K, which is Δ and not 2Δ, from the isotropic transition by Mitrović's fit, the coherence length from that gap, and the penetration depth from λ and the plasma energy, as means over directions for a crystal without defects."], "caution": "The crystal's structure or ground state is in some doubt; see the notes after the results.", "structure": {"cell": {"a": 4.387, "c": 10.113}, "sites": [["La", "2a", 0, 0, 0], ["Pd", "4d", 0, 0.5, 0.25], ["Ge", "4e", 0, 0, 0.3758]], "relaxed_in": "r²SCAN", "starting_structure": "a calculated one from the Materials Project"}, "values": {"electron_phonon_coupling_lambda": 0.67, "lambda_by_the_element_that_moves": {"La": 0.1, "Pd": 0.35, "Ge": 0.22}, "three_lowest_branches_share_of_lambda_percent": 51, "most_strongly_coupled_share_of_the_zone_that_gives_half_of_lambda_percent": 38, "superconducting_temperature_K": 2.2, "superconducting_temperature_at_other_mu_star_K": {"0.10": 3.0, "0.16": 1.5}, "superconducting_temperature_anisotropic_K": 2.4, "superconducting_temperature_by_mcmillans_formula_K": 2.4, "superconducting_temperature_by_allen_and_dynes_formula_K": 2.5, "superconducting_gap_meV": 0.33, "gap_spread_percent": 63, "london_penetration_depth_nm": 49, "coherence_length_nm": 230, "sommerfeld_coefficient_with_phonon_enhancement_mJ_per_K2_per_mol_of_formula_units": 10, "states_of_both_spins_at_fermi_level_per_eV_per_atom": 0.51, "plasma_energy_eV": 5.2, "root_mean_square_fermi_speed_1e6_m_per_s": 0.62, "coupling_weighted_logarithmic_mean_phonon_energy_meV": 9.0, "coupling_weighted_root_mean_square_phonon_energy_meV": 12, "lambda_times_mean_square_phonon_energy_meV2": 110, "phonon_energy_below_which_half_of_lambda_lies_meV": 8.5, "highest_phonon_energy_meV": 28}, "measured": ["The measured electron–phonon coupling is 0.45, from the critical temperature with μ* = 0.13, by McMillan's formula, on a polycrystal (Kasahara et al., arXiv:0708.0129, 2007).", "The measured superconducting critical temperature is 1.1 K, at the onset of the transition, from the heat capacity, on a polycrystal (Kasahara et al., arXiv:0708.0129, 2007).", "The measured Sommerfeld coefficient is 8.26 mJ/K² per mole of formula units, below 5 K, by relaxation calorimetry, on a polycrystal (Kasahara et al., arXiv:0708.0129, 2007).", "The coupling isn't measured directly. It is fitted to a tunnelling spectrum, or worked out from the critical temperature with an assumed Coulomb repulsion.", "A measured coefficient includes the enhancement of the electrons' mass by phonons and by spin fluctuations.", "Measured: Sommerfeld coefficient 1.65 mJ/(K² mol of atoms) (below 5 K, by relaxation calorimetry, on a polycrystal).", "Measured: electron–phonon coupling constant 0.45 (polycrystal, by McMillan's formula, McMillan formula from Tc and calorimetric Debye temperature)."], "ground_state": {"method": "r²SCAN", "program": "dft", "energy_above_hull_meV_per_atom": 0, "magnetic_order": "none"}, "notes_on_the_results": {"notes": ["The anisotropic transition temperature is from equations that let the gap vary over the Fermi surface, and follow the density of states away from the Fermi level. At a quarter of that temperature, the middle 90% of the states at the Fermi level have gaps of 0.24 to 0.47 meV, a spread of 63% of their mean.", "With an eighth of the points on the mesh for the Fermi surface, λ comes out 6% higher, and the transition 0.4 K higher. That is usually mostly the coarser mesh's own error, and no error bar. The full mesh's density of states is within 3% of the converged one. The phonons' own mesh wasn't refined. At q = (0.5, 0, 0.5) in the reciprocal axes of the cell that is given, where a distortion would double the primitive cell, the phonons are merely interpolated, so an instability there could be missed.", "The remaining notes are on the crystal's structure and ground state.", "Learned potentials relaxed some other structures of this formula and put them higher, and DFT didn't calculate them, so one may still be lower."]}, "run_times": {"this_property": ["r²SCAN single point, 2 runs (5 atoms): 7 s (128 k-points) and 9 s (864 k-points) on 4 vCPUs (AMD EPYC).", "r²SCAN relaxation (5 atoms, 400 k-points, 2 steps): 7 s on 4 vCPUs (AMD EPYC).", "r²SCAN DFPT electron–phonon coupling with its ground state, Boltzmann resistivity and Eliashberg equations (5 atoms, 432 k-points, 16-point q-mesh, 8,192-point fine k- and q-mesh): 40 min on 60 vCPUs (Intel Xeon).", "Together these used 40 vCPU-hours."]}}